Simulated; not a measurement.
{"property": "binding energies and charge levels of a defect pair", "host": "zinc-blende GaAs", "formula": "GaAs", "space_group": "F-43m", "defect": "Sn on a site of Ga next to a vacancy of As", "symbol": "Sn_Ga–v_As", "method": "The defects' values and the gaps are calculated by DFT, and not measured. The main ones are the hybrid HSE06's, with r²SCAN's beside them where those were obtained. The program is the DFT code, a plane-wave PAW code, at 420 eV, with one mean-value k-point in each supercell. In every functional the cell is held at r²SCAN's lattice, and the host's sites and the distances between them are r²SCAN's. At each charge r²SCAN relaxed many starts in the small cell (sites, bonds made or broken, spins and random moves), and the best of those in the main cell. HSE06 then relaxed the best few at the charges that might be stable, with further starts where a carrier might settle on one atom. In the main cell the lowest states' energies add r²SCAN's change from that k-point to a 2×2×2 mesh. Charged cells have Kumagai and Oba's correction (Phys. Rev. B 89, 195205), by our own code, with the static permittivity. Band edges are the perfect crystal's in the same functional, a hybrid's from a coarse mesh plus r²SCAN's change to a fine one, and they aren't shifted to the measured gap. As a check of the size, r²SCAN's lowest structures were relaxed again in the large cell. There is no spin–orbit coupling, dispersion term or vibrational energy. Each run's spin is collinear and fixed. Open shells with no net spin were tried only on dangling bonds in a covalent crystal, or where some moments had turned over by themselves. Holes on separate anions were mostly tried only with parallel spins, so their net spin is undecided.", "known_error": "Against 60 measured levels of pairs, most of them in Si and none a deep one in an oxide, this method's HSE06 missed by 0.09 eV on average and by at most 0.42, so close levels or spins may be in the wrong order, and 14 of the 60 came out metastable or at or beyond a band's edge. Against 18 measured binding energies HSE06 missed by 0.21 eV on average and by at most 0.74, nearly always binding too strongly. Other functionals' values weren't checked against measurements. Levels in wide-gap oxides and nitrides are probably less sure, since they move with the share of exact exchange. The large cell moved about 95% of r²SCAN's levels and bindings by 0.09 eV or less, though it tends to move a layered host's further. Searching 61 defects again, with three times the random moves, found a lower state in HSE06 for 5 of them, by 0.2 to 0.5 eV, and at 7 of 183 stable charges.", "definitions": "The two parts are nearest neighbours of their kinds of site, and an interstitial lies beside its partner or on an atom beside it. A binding energy is the separate parts' energy less the pair's, so it's positive where they attract. At a fixed charge the parts share it in the cheapest way that their counted states allow, which may leave a hole (h⁺) or an electron (e⁻) to the crystal. At a given Fermi level each has its own stable charge, and electrons come and go at that level. A neutral defect is the lowest of its neutral state and its charged ones with their carriers given to the crystal, at the band's edge or self-trapped. Each charge has the lowest sites, shape and spin that were found for it, so a level may join states on unlike sites. Levels are thermodynamic. Stable charges, structures and unlabelled values are HSE06's. A level at or just beyond an edge is of a localised state, and may lie inside the real gap, above all where HSE06's is too narrow. Another functional's values are for the same charges, from its own valence band, and may lie outside its own gap. They're left out where no such state was obtained in it, or its lowest isn't counted. A state isn't counted if a carrier has over 30% of its weight spread on the far half of the atoms, so shallow, hydrogen-like levels are missing, and such a donor or acceptor shows as charged across the gap. Nor is one in which the host breaks down at an extreme charge, by joining its anions with more holes than the parts bring or by further atoms leaving their sites, though most that have a milder charge's shape do count, as do most pairs with v_O at +2. Such states weren't searched in full. A state's energy is its cell's less the perfect cell's, with its electrons exchanged at the valence band's top and no reservoir for its atoms. Its nearest atoms are in Å from its middle. An atom's moment is the spin in its share of the cell, which can be a neighbour's dangling bond's. A small v is a vacancy.", "notes_with_values_in_HSE06_unless_they_name_another_method": ["Some of these results are doubtful; see the notes after them."], "band_gap_eV": {"HSE06": 1.35, "r2SCAN": 0.96}, "binding_energies": {"at_fixed_charge": [{"reaction": "Sn_Ga(+1) + v_As(+1) → Sn_Ga–v_As(+2)", "binding_eV": {"HSE06": 0.69, "r2SCAN": 0.72, "r2SCAN_in_the_large_cell": 0.71}}, {"reaction": "Sn_Ga(+1) + v_As(-1) → Sn_Ga–v_As(0)", "binding_eV": {"HSE06": 0.98, "r2SCAN": 1.01, "r2SCAN_in_the_large_cell": 0.99}}, {"reaction": "Sn_Ga(+1) + v_As(-1) + e⁻ → Sn_Ga–v_As(-1)", "binding_eV": {"HSE06": 1.43}}], "by_fermi_level_in_HSE06": [{"fermi_level": "the valence band's top", "reaction": "Sn_Ga(+1) + v_As(+3) + 2 e⁻ → Sn_Ga–v_As(+2)", "binding_eV": {"HSE06": 0.55}}, {"fermi_level": "mid-gap", "reaction": "Sn_Ga(+1) + v_As(+1) + 2 e⁻ → Sn_Ga–v_As(0)", "binding_eV": {"HSE06": 0.78}}, {"fermi_level": "the conduction band's bottom", "reaction": "Sn_Ga(+1) + v_As(-1) + e⁻ → Sn_Ga–v_As(-1)", "doubt": "Undecided, since in HSE06 it would move by +0.7 eV with the rearranged states that aren't counted.", "binding_eV": {"HSE06": 1.43}}], "between_neutral_defects_in_HSE06": {"binding_eV": {"HSE06": 1.72}, "with_their_carriers_in_the_crystal": ["Sn_Ga(+1)"]}}, "stable_charges_in_HSE06": [2, 0, -1], "charge_transition_levels": [{"transition": "(+2/0)", "above_valence_band_eV": {"HSE06": 0.63, "r2SCAN": 0.41, "r2SCAN_in_the_large_cell": 0.41}, "below_conduction_band_in_HSE06_eV": 0.72}, {"transition": "(0/-1)", "above_valence_band_eV": {"HSE06": 0.9, "r2SCAN": 0.56, "r2SCAN_in_the_large_cell": 0.52}, "below_conduction_band_in_HSE06_eV": 0.45}], "levels_of_metastable_charges_between": [{"transition": "(+2/+1)", "above_valence_band_eV": {"HSE06": 0.76, "r2SCAN": 0.49}, "below_conduction_band_in_HSE06_eV": 0.58}, {"transition": "(+1/0)", "above_valence_band_eV": {"HSE06": 0.5, "r2SCAN": 0.33}, "below_conduction_band_in_HSE06_eV": 0.85}], "parts_alone": {"Sn_Ga": {"stable_charges_in_HSE06": [1], "charge_transition_levels": []}, "v_As": {"stable_charges_in_HSE06": [3, 1, -1], "charge_transition_levels": [{"transition": "(+3/+1)", "above_valence_band_eV": {"HSE06": 0.07, "r2SCAN": -0.16, "r2SCAN_in_the_large_cell": -0.15}, "below_conduction_band_in_HSE06_eV": 1.28}, {"transition": "(+1/-1)", "above_valence_band_eV": {"HSE06": 0.78, "r2SCAN": 0.56, "r2SCAN_in_the_large_cell": 0.55}, "below_conduction_band_in_HSE06_eV": 0.57}], "levels_of_metastable_charges_between": [{"transition": "(+3/+2)", "above_valence_band_eV": {"HSE06": 0.24, "r2SCAN": -0.03, "r2SCAN_in_the_large_cell": -0.03}, "below_conduction_band_in_HSE06_eV": 1.11}, {"transition": "(+1/0)", "above_valence_band_eV": {"HSE06": 0.95, "r2SCAN": 0.68, "r2SCAN_in_the_large_cell": 0.68}, "below_conduction_band_in_HSE06_eV": 0.4}, {"transition": "(0/-1)", "above_valence_band_eV": {"HSE06": 0.61, "r2SCAN": 0.43, "r2SCAN_in_the_large_cell": 0.41}, "below_conduction_band_in_HSE06_eV": 0.74}]}}, "states": [{"method": "HSE06, with r²SCAN's change to the finer mesh in its energy", "charge": 2, "stable_for_fermi_levels_eV": [0.0, 0.63], "net_spin_μB": 0, "structure": "One Sn lies 0.61 Å from a 4-fold site of Ga, with 3 As at 2.68 to 2.69 Å. A 4-fold site of As is empty, 1.84 Å from the Sn.", "energy_eV": {"HSE06": 2614.895}, "of_which_Kumagai_Oba_correction_eV": 0.259, "nearest_atoms": ["Sn -0.53 0.53 0.53", "As -2.28 2.28 -0.53", "As 0.53 2.27 2.28", "As -2.27 -0.53 2.28", "Ga 2.14 1.11 -2.13", "Ga -1.12 -2.14 -2.13", "Ga 2.18 -2.18 1.15"]}, {"method": "HSE06, with r²SCAN's change to the finer mesh in its energy", "charge": 1, "stable_for_fermi_levels_eV": null, "net_spin_μB": 1, "structure": "One Sn lies 0.69 Å from a 4-fold site of Ga, with 3 As at 2.71 to 2.73 Å and 1 Ga at 3.32 Å. A 4-fold site of As is empty, 1.77 Å from the Sn. Its largest moments, in μB, are 0.38 on Ga.", "energy_eV": {"HSE06": 2615.659}, "of_which_Kumagai_Oba_correction_eV": 0.047}, {"method": "HSE06, with r²SCAN's change to the finer mesh in its energy", "charge": 0, "stable_for_fermi_levels_eV": [0.63, 0.9], "net_spin_μB": 0, "structure": "One Sn lies 0.49 Å from a 4-fold site of Ga, with 3 As at 2.67 to 2.71 Å. A 4-fold site of As is empty, 1.99 Å from the Sn. Of the host's other atoms, these have drawn together: Ga–Ga from 4.01 to 2.78 Å.", "energy_eV": {"HSE06": 2616.156}, "of_which_Kumagai_Oba_correction_eV": 0, "nearest_atoms": ["Sn 0.55 -0.63 0.55", "Ga 0.40 2.11 -1.56", "Ga -1.56 2.11 0.41", "As 2.34 -2.28 -0.54", "As -0.54 -2.28 2.34", "As 2.26 0.60 2.26", "Ga -2.15 -1.03 -2.15"], "next_state_found": {"method": "HSE06, with r²SCAN's change to the finer mesh in its energy", "higher_by_eV": {"HSE06": 0.1}, "net_spin_μB": 0, "structure": "One Sn lies between the sites, with 3 As at 2.71 to 2.96 Å and 2 Ga at 2.80 to 2.86 Å. A 4-fold site of As is empty, 1.37 Å from the Sn. A 4-fold site of Ga is empty, 1.16 Å from the Sn. The two empty sites are 2.45 Å apart."}}, {"method": "HSE06, with r²SCAN's change to the finer mesh in its energy", "charge": -1, "stable_for_fermi_levels_eV": [0.9, 1.35], "net_spin_μB": 1, "structure": "One Sn lies between the sites, with 3 Ga at 2.74 to 2.96 Å and 3 As at 2.91 to 3.05 Å. A 4-fold site of Ga is empty, 1.46 Å from the Sn. A 4-fold site of As is empty, 1.01 Å from the Sn. The two empty sites are 2.45 Å apart. Its largest moments, in μB, are 0.22 on Ga and 0.12 on Sn.", "energy_eV": {"HSE06": 2617.052}, "of_which_Kumagai_Oba_correction_eV": 0.124, "nearest_atoms": ["Sn -0.16 0.05 -0.05", "As 2.03 0.66 1.98", "As 2.03 -1.98 -0.66", "As -0.66 -1.98 1.97", "Ga -1.87 1.99 0.86", "Ga -1.87 -0.87 -1.99", "Ga 0.88 2.01 -2.01"], "next_state_found": {"method": "HSE06, with r²SCAN's change to the finer mesh in its energy", "higher_by_eV": {"HSE06": 0.02}, "net_spin_μB": 1, "structure": "One Sn lies 0.99 Å from a 4-fold site of As, with 3 Ga at 2.70 to 2.85 Å and 3 As at 2.96 to 3.10 Å. A 4-fold site of Ga is empty, 1.47 Å from the Sn. Its largest moments, in μB, are 0.15 on Ga, 0.15 on Ga and 0.12 on Sn."}}], "search": {"charges_tried": [-2, -1, 0, 1, 2, 3, 4, 5, 6], "r2SCAN_relaxations_in_the_small_cell": 354, "r2SCAN_relaxations_in_the_main_cell": 79, "HSE06_relaxations": 21}, "host_crystal": {"lattice": "relaxed in r²SCAN", "primitive_cell_Å": ["2.8335 -2.8335 0.0000", "-2.8335 0.0000 -2.8333", "2.8335 2.8335 0.0000"], "atoms_Å": ["Ga 0.0000 0.0000 0.0000", "As 1.4167 -1.4167 -1.4167"], "static_permittivity_in_r2SCAN_xx_yy_zz": [13.6, 13.6, 13.6], "supercells": {"small": {"atoms": 64, "nearest_image_Å": 11.3}, "main": {"atoms": 216, "nearest_image_Å": 17.0, "matrix": [[3, 6, 3], [3, 0, 3], [3, 0, -3]], "k_point": [0.23, -0.23, -0.25]}, "large": {"atoms": 440, "nearest_image_Å": 23.7}}}, "notes_on_the_results": {"notes_with_values_in_HSE06_unless_they_name_another_method": ["Sn_Ga–v_As(-1) is metastable: in r²SCAN the same atoms are 0.19 eV lower as another defect, which isn't counted and wasn't itself searched. There: One Sn lies 0.94 Å from a 4-fold site of As, with 3 Ga at 2.70 to 2.82 Å and 3 As at 3.02 to 3.12 Å. A 4-fold site of Ga is empty, 1.52 Å from the Sn. Its largest moments, in μB, are 0.13 on Ga, 0.12 on Ga and 0.10 on Sn.", "In HSE06, for Fermi levels from 0.77 to 1.35 eV, the atoms of Sn_Ga–v_As are lowest at the charge -2, by up to 0.70 eV, with an atom on or near another's site. That is taken as another defect and isn't counted, so the charges that are given as stable there are only metastable. There: One Sn lies 0.67 Å from a 4-fold site of As, with 3 Ga at 2.66 Å and 3 As at 3.19 to 3.20 Å. A 4-fold site of Ga is empty, 1.79 Å from the Sn.", "No state of Sn_Ga–v_As(-2) was found, as each relaxation that ended had changed it into other defects or distorted the whole cell.", "In r²SCAN, at some Fermi levels, the atoms of v_As are lower as another defect of charge -3, which isn't counted. There: One Ga lies on a 4-fold site of As, with 3 Ga at 2.39 to 2.40 Å. A 4-fold site of Ga is empty, 2.54 Å from the Ga."]}, "run_times": ["search of many r²SCAN relaxations, four at a time, in the small cell, 14 runs (63 to 64 atoms): 516 to 1,973 s each on 16 vCPUs (AMD EPYC).", "r²SCAN relaxation, in the main cell: 72 s on 32 vCPUs (AMD EPYC).", "r²SCAN relaxation, in the main cell, 80 runs: 7 to 18 s each on one H100.", "HSE06 band edges, in the primitive cell (2 atoms): 15 s on 32 vCPUs (AMD EPYC).", "r²SCAN band edges, in the primitive cell, 2 runs (2 atoms): 6 to 25 s each on 32 vCPUs (AMD EPYC).", "HSE06 relaxation, in the main cell, 22 runs: 16 to 149 s each on one H100.", "r²SCAN single point, in the main cell on 2×2×2 k-points: 273 s on 32 vCPUs (AMD EPYC).", "r²SCAN single point, in the main cell on 2×2×2 k-points, 20 runs: 10 to 22 s each on one H100.", "r²SCAN single point, in the main cell, 9 runs: 5 to 8 s each on one H100.", "r²SCAN relaxation, in the large cell, 4 runs: 14 to 69 s each on one H100."]}